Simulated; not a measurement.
{"reaction": "[Cu(HO₂)(H₂O)₄]⁺ + HO₂⁻ ⇌ [Cu(HO₂)₂(H₂O)₃] + H₂O", "what": "Binding of HO₂⁻, to give Cu(II) with 2 × peroxide, at a net charge of 0", "ligand": {"name": "peroxide", "as_a_neutral_molecule": "H₂O₂", "SMILES_without_its_movable_protons,_and_with_its_donors_numbered": "[O-:1][O-:2]"}, "about": "An equilibrium in water at 25 °C and infinite dilution, of the sort that decides what wet etches, cleans and polishes dissolve and keep in solution. A complex here has one central atom, and is given in its lowest form found, with whatever number of bound waters that has. Ions and ligands are crossed to fill series, so many of these species would really precipitate, polymerise or react further, or form too slowly to be seen, and none of that is considered.", "series": ["Binding of HO₂⁻, to give M(II) with 2 × peroxide, at a net charge of 0", "Binding of L, with a charge of −1, to give Cu(II) with 2 × L, at a net charge of 0", "Binding of HO₂⁻, to give Cu(II) with n × peroxide, at a net charge of +2 − n"], "method": {"solvent": "There are two models of the water, both inside a continuum. The fuller one gives each solute 12 explicit outer waters, beyond any that are bound to its centre. The other has no outer waters. The continuum has no hydrogen bonds, and hydrates small or highly charged ions too weakly, so without outer waters a reaction that neutralises charge is often too favourable by many powers of ten.", "structures": "The learned potential OrbMol-v2, with a cheap continuum and corrections from DFT, searched the number of bound waters, the donors, the protons' places, the shape and the conformation. The lowest forms were then relaxed in B3LYP-D4 by PySCF, in C-PCM water with SMD's radii, with def2-SVP on H to F, def2-TZVP on heavier atoms (less the main groups' f functions), and diffuse functions on N, chalcogens and halogens. They were ranked by their free energy in ωB97M-V, the main method, less 8 kJ/mol for each bound water, which is our estimate of its gain from outer waters. The lowest was given outer waters, as were any close second and any likely form with one or two more bound waters, which may last only among outer ones. The lowest of those was then taken, by that method and the potential's vibrations, or by DFT's own where those were in doubt. It's used in every method. The model with no outer waters uses the form from which that cluster was begun, which needn't be its own lowest. Except under its clusters, a species is described below as it is with no outer waters.", "outer_waters": "The learned potential searched about 250 arrangements of the outer waters on that form, and B3LYP-D4 relaxed the whole of the likeliest cluster in which the solute keeps its protons and ligands. Its vibrations are from one-sided differences of DFT's forces, less the potential's estimate of their anharmonic error. A solute X has the chemical potential of X(H₂O)₁₂, less that of (H₂O)₁₂ at a twelfth of the liquid's concentration. One minimum so stands for the liquid's many arrangements. Bound waters may come off as it relaxes, which leaves more than 12 outer ones, and those further ones are subtracted at water's own chemical potential. The solute's conformation isn't searched again among the waters, so it may keep an inner hydrogen bond that they would really open. A free ligand, or an ion with only water's ligands, usually has the mean of two or three independent searches. Any CCSD(T) value with outer waters is ωB97M-V's, plus what CCSD(T) changes in the reaction without them, in which each proton is for this counted as H₃O⁺ less H₂O. There is none if a species has another form among the waters.", "free_energies": "All methods share the terms for nuclear motion: a rigid rotor with B3LYP-D4's unscaled harmonic vibrations, from differences of its forces, with Grimme's free-rotor entropy for modes under about 100 cm⁻¹. Small imaginary wavenumbers, which waters' nearly free turns often give, count as real. The terms include the spin's multiplicity and the symmetry number, which for a complex and its clusters is that of its donors on the nearest ideal polyhedron, halved if it's chiral and its ligand isn't. A linear complex has the whole molecule's, if that is larger. Other forms, conformers and orbital degeneracy aren't counted. Solutes are at 1 mol/L, and water is the pure liquid.", "energies": "Final energies are single points by PySCF, in the def2-TZVPD basis with density fitting, in SMD's continuum of water at 25 °C, with SMD18's radii for Br and I and at least 2 Å for each metal. Elements past Kr have def2's scalar-relativistic core potentials, and there is no other relativity, no spin–orbit coupling and no counterpoise correction. The second continuum is C-PCM, with 1.2 times the van der Waals radii (1.32 Å for H, and at least 2.4 Å for metals) and no surface tensions. The values in a vacuum are on the same structures. There most ions with two or more negative charges don't bind their last electrons, which only the basis holds in. ωB97M-V was repeated in def2-QZVPPD, as a check of the basis. Psi4 repeated ωB97M-V as a second code, with PCMSolver's IEF-PCM on the same spheres, in the median of five tilings. It began from PySCF's orbitals in a small basis, and took from PySCF SMD's surface tensions and any core potentials' integrals. Open shells are unrestricted. Several fillings of the centre's open shell were tried where its levels lie close.", "water": "With outer waters, a water molecule's chemical potential is the step from (H₂O)₁₂ to (H₂O)₁₃, by the means of about 16 searches of each. Without them, it's that of one molecule in the continuum, at 55.34 mol/L.", "properties": "Charges, spins and Wiberg's bond orders are of ωB97M-V's orbitals in SMD, in intrinsic atomic orbitals that are built on the free atoms' Hartree–Fock orbitals. The frontier levels are that calculation's too, where the lowest empty one is often a diffuse state, and the dipole is about the centre of mass.", "tests": "Of 464 species that were searched again with twice the starts, 13 came out over 14 kJ/mol lower with outer waters, which is 2.5 powers of ten in a constant, and 13 as much higher. The largest fall was 25 kJ/mol. Of 925 searches of outer waters on ions that had several, 1 ended over 25 kJ/mol above their middle one, or the lower of two. Such a stray is left out, but wouldn't be noticed in a complex with a ligand, which nearly always has only one. In 189 reactions with no outer waters, ωB97M-V/def2-QZVPPD was 2.9 kJ/mol from the main method on average (4.2% of their free energies' mean size). In 189 reactions with no outer waters, ωB97M-V by Psi4 was 0.9 kJ/mol from the main method on average (1.3% of their free energies' mean size).", "runs": "The runs below include those on rival forms, whose warnings needn't apply to the forms that are used."}, "results": [{"model": "with 12 outer waters", "equation": "[Cu(HO₂)(H₂O)₄]⁺ + HO₂⁻ ⇌ [Cu(HO₂)₂(H₂O)₃] + H₂O", "known_error": "Against 553 binding constants that were measured, or follow from measured constants, ωB97M-V's values with 12 outer waters were 2.5 powers of ten off on average (50% of their mean size), with a mean error of +1.8. The other methods' average misses were: PBE0-D3(BJ) 3.3, r²SCAN-D4 2.9, CCSD(T) 2.5 (on 131). Between like-charged cases that differ only in the ion or the ligand, the 2741 changes were off by 67% of their measured mean size, and 92% of the 1754 of a power of ten or more had the right sign. Within one oxidation state, the 2708 changes were off by 67% of their measured mean size, and 92% of the 1736 of a power of ten or more had the right sign. The check of ωB97M-V, whose marks were 2 powers of ten, 50% and 85%, was missed. For the 172 with a ligand that we class, like this one, as binding by two donors, the mean error was +2.3, with a standard deviation of 1.8. For the 47 with this case's charges, the mean error was +0.0, with a standard deviation of 2.1. For the 59 with this ion, the mean error was +2.8, with a standard deviation of 2.0. Too few have this ligand to give an error for those.", "scatter": "Independent searches of one solute's outer waters scatter by about 6 kJ/mol, which here is a standard deviation of about 1.5 in the value.", "log₁₀ K of binding": {"ωB97M-V": 4.5, "PBE0-D3(BJ)": 3.6, "r²SCAN-D4": 4.3}, "agreement": "The 3 methods agree in sign, and span 0.9, or 20% of ωB97M-V's value. They share the structures and the model of the water, whose errors aren't in that spread."}, {"model": "with no outer waters", "equation": "[Cu(HO₂)(H₂O)₄]⁺ + HO₂⁻ ⇌ [Cu(HO₂)₂(H₂O)₃] + H₂O", "known_error": "Against 553 binding constants that were measured, or follow from measured constants, ωB97M-V's values with no outer waters were 9.3 powers of ten off on average (185% of their mean size), with a mean error of +9.3. The other methods' average misses were: PBE0-D3(BJ) 10.0, r²SCAN-D4 10.1, LC-ωPBE-D3(BJ) 10.4, CCSD(T) 9.1 (on 188). Between like-charged cases that differ only in the ion or the ligand, the 2741 changes were off by 121% of their measured mean size, and 93% of the 1754 of a power of ten or more had the right sign. Within one oxidation state, the 2708 changes were off by 120% of their measured mean size, and 93% of the 1736 of a power of ten or more had the right sign. The check of ωB97M-V, whose marks were 2 powers of ten, 50% and 85%, was missed. For the 172 with a ligand that we class, like this one, as binding by two donors, the mean error was +9.8, with a standard deviation of 4.6. For the 47 with this case's charges, the mean error was +7.4, with a standard deviation of 4.2. For the 59 with this ion, the mean error was +9.6, with a standard deviation of 5.4. Too few have this ligand to give an error for those.", "log₁₀ K of binding": {"ωB97M-V": 11.5, "PBE0-D3(BJ)": 12.2, "r²SCAN-D4": 13.7, "LC-ωPBE-D3(BJ)": 11.7}, "agreement": "The 4 methods agree in sign, and span 2.2, or 19% of ωB97M-V's value. They share the structures and the model of the water, whose errors aren't in that spread.", "in_another_continuum": {"ωB97M-V in C-PCM": 17.5}, "repeats": {"ωB97M-V": 11.5, "ωB97M-V/def2-QZVPPD": 11.38, "ωB97M-V by Psi4": 11.63}}], "free_energy's_parts_kJ_per_mol": {"ωB97M-V energy in a vacuum": -597.9, "ωB97M-V SMD solvation": 514.3, "B3LYP-D4 nuclear motion, with spin and symmetry": 18.0, "total with no outer waters": -65.6, "ωB97M-V change to the model with outer waters": 39.9, "total with 12 outer waters": -25.7}, "species": [{"species": "[Cu(HO₂)(H₂O)₄]⁺", "spin": "doublet", "spins_tried": ["doublet"], "ωB97M-V_⟨S²⟩": 0.752, "coordination_number": 5, "shape": "square pyramidal", "opposite_each_other": ["H₂O and H₂O", "H₂O and O of HO₂"], "bonds_to_the_centre": [{"donor": "O of HO₂", "B3LYP-D4_lengths_Å": [1.911], "ωB97M-V_bond_orders": [0.38]}, {"donor": "H₂O", "B3LYP-D4_lengths_Å": [2.041, 2.054, 2.063, 2.269], "ωB97M-V_bond_orders": [0.15, 0.16, 0.15, 0.08]}], "ωB97M-V_charges_e": {"Cu": 1.39, "HO₂": -0.67, "H₂O, on average": 0.07}, "ωB97M-V_spin_on_the_centre": 0.7, "the_ligands'_movable_protons_are_on": {"O": 1}, "most_positive_proton": {"on": "O", "ωB97M-V_charge_e": 0.441, "B3LYP-D4_bond_length_Å": 0.972}, "ωB97M-V_levels_eV": {"highest filled": -9.658, "lowest empty": -0.655}, "ωB97M-V_dipole_D": 11.5, "ωB97M-V_SMD_solvation_energy_kJ_per_mol": -367.0, "B3LYP-D4_zero_point_energy_kJ_per_mol": 302.2, "symmetry_number": 1, "searched": {"relaxations by the learned potential": 396, "constitutions ranked by DFT": 42, "forms that DFT began to relax": 8}, "other_forms": [{"form": "[Cu(HO₂)(H₂O)₅]⁺", "spin": "doublet", "shape": "octahedral", "donors": {"O of HO₂": 1, "H₂O": 5}, "the_ligands'_movable_protons_are_on": {"O": 1}, "free_energy_above_it_with_no_outer_waters_kJ_per_mol": {"ωB97M-V": 5.6, "PBE0-D3(BJ)": 9.0, "r²SCAN-D4": 6.0, "LC-ωPBE-D3(BJ)": 11.8}}, {"form": "[Cu(HO₂)(H₂O)₃]⁺", "spin": "doublet", "shape": "square planar", "donors": {"O of HO₂": 1, "H₂O": 3}, "the_ligands'_movable_protons_are_on": {"O": 1}, "free_energy_above_it_with_no_outer_waters_kJ_per_mol": {"ωB97M-V": 7.5, "PBE0-D3(BJ)": 4.7, "r²SCAN-D4": 7.7, "LC-ωPBE-D3(BJ)": 2.9}}], "forms_compared_with_outer_waters": {"about": "Each is from its own search, and as DFT left it. Their free energies are by ωB97M-V and the learned potential's vibrations, and are unsure by about 10 kJ/mol. ", "forms": [{"form": "[Cu(HO₂)(H₂O)₄]⁺", "spin": "doublet", "shape": "square pyramidal", "donors": {"O of HO₂": 1, "H₂O": 4}, "the_ligands'_movable_protons_are_on": {"O": 1}, "free_energy_kJ_per_mol": 0}, {"form": "[Cu(HO₂)(H₂O)₅]⁺", "spin": "doublet", "shape": "octahedral", "donors": {"O of HO₂": 1, "H₂O": 5}, "the_ligands'_movable_protons_are_on": {"O": 1}, "free_energy_kJ_per_mol": 7}]}, "its_clusters_with_outer_waters": [{"hydrogen_bonds_given_to_the_outer_waters": 8, "hydrogen_bonds_taken_from_them": 3, "ωB97M-V_charge_on_them_e": 0.37, "B3LYP-D4_bonds_to_the_centre_Å": {"O of HO₂": [1.952], "H₂O": [2.005, 2.021, 2.033, 2.356]}, "ωB97M-V_chemical_potential_less_that_with_no_outer_waters_kJ_per_mol": -28.5}]}, {"species": "HO₂⁻", "spin": "singlet", "the_ligands'_movable_protons_are_on": {"O": 1}, "most_positive_proton": {"on": "O", "ωB97M-V_charge_e": 0.394, "B3LYP-D4_bond_length_Å": 0.971}, "ωB97M-V_most_negative_donor's_charge_e": -0.85, "ωB97M-V_levels_eV": {"highest filled": -8.121, "lowest empty": 1.699}, "ωB97M-V_dipole_D": 3.72, "ωB97M-V_SMD_solvation_energy_kJ_per_mol": -365.7, "B3LYP-D4_zero_point_energy_kJ_per_mol": 34.9, "symmetry_number": 1, "searched": {"relaxations by the learned potential": 88, "constitutions ranked by DFT": 1, "forms that DFT began to relax": 3}, "its_clusters_with_outer_waters": [{"hydrogen_bonds_given_to_the_outer_waters": 1, "hydrogen_bonds_taken_from_them": 5, "ωB97M-V_charge_on_them_e": -0.4, "ωB97M-V_chemical_potential_less_that_with_no_outer_waters_kJ_per_mol": -34.4}, {"hydrogen_bonds_given_to_the_outer_waters": 1, "hydrogen_bonds_taken_from_them": 5, "ωB97M-V_charge_on_them_e": -0.4, "ωB97M-V_chemical_potential_less_that_with_no_outer_waters_kJ_per_mol": -32.3}, {"hydrogen_bonds_given_to_the_outer_waters": 1, "hydrogen_bonds_taken_from_them": 4, "ωB97M-V_charge_on_them_e": -0.36, "ωB97M-V_chemical_potential_less_that_with_no_outer_waters_kJ_per_mol": -36.6}]}, {"species": "[Cu(HO₂)₂(H₂O)₃]", "spin": "doublet", "spins_tried": ["doublet"], "ωB97M-V_⟨S²⟩": 0.753, "coordination_number": 5, "shape": "square pyramidal", "opposite_each_other": ["H₂O and O of HO₂", "H₂O and O of HO₂"], "bonds_to_the_centre": [{"donor": "O of HO₂", "B3LYP-D4_lengths_Å": [1.948, 1.949], "ωB97M-V_bond_orders": [0.3, 0.3]}, {"donor": "H₂O", "B3LYP-D4_lengths_Å": [2.06, 2.063, 2.385], "ωB97M-V_bond_orders": [0.15, 0.14, 0.06]}], "ωB97M-V_charges_e": {"Cu": 1.35, "HO₂, on average": -0.72, "H₂O, on average": 0.03}, "ωB97M-V_spin_on_the_centre": 0.68, "the_ligands'_movable_protons_are_on": {"O": 2}, "most_positive_proton": {"on": "O", "ωB97M-V_charge_e": 0.431, "B3LYP-D4_bond_length_Å": 0.971}, "ωB97M-V_levels_eV": {"highest filled": -8.965, "lowest empty": -0.037}, "ωB97M-V_dipole_D": 14.61, "ωB97M-V_SMD_solvation_energy_kJ_per_mol": -187.6, "B3LYP-D4_zero_point_energy_kJ_per_mol": 280.5, "symmetry_number": 1, "searched": {"relaxations by the learned potential": 528, "constitutions ranked by DFT": 86, "forms that DFT began to relax": 13}, "other_forms": [{"form": "[Cu(HO₂)₂(H₂O)₄]", "spin": "doublet", "shape": "octahedral", "donors": {"O of HO₂": 2, "H₂O": 4}, "the_ligands'_movable_protons_are_on": {"O": 2}, "free_energy_above_it_with_no_outer_waters_kJ_per_mol": {"ωB97M-V": 9.2, "PBE0-D3(BJ)": 14.0, "r²SCAN-D4": 13.1, "LC-ωPBE-D3(BJ)": 16.6}}, {"form": "[Cu(HO₂)₂(H₂O)₂]", "spin": "doublet", "shape": "square planar", "donors": {"O of HO₂": 2, "H₂O": 2}, "the_ligands'_movable_protons_are_on": {"O": 2}, "free_energy_above_it_with_no_outer_waters_kJ_per_mol": {"ωB97M-V": 0.7, "PBE0-D3(BJ)": -2.6, "r²SCAN-D4": -0.4, "LC-ωPBE-D3(BJ)": -4.0}}], "B3LYP-D4_harmonic_wavenumbers_cm⁻¹": "47i 43 59 78 83 97 128 149 171 198 207 242 278 286 304 313 322 341 350 419 428 436 479 584 599 790 806 893 909 1298 1301 1573 1574 1576 3440 3451 3721 3722 3763 3794 3795 3841", "B3LYP-D4_atoms_Å": "Cu 0.000 0.000 0.000; O 0.130 -1.557 -2.363; O 0.176 -1.710 -0.919; O 0.487 -0.085 2.782; O 0.324 -0.982 1.651; O -0.557 1.658 1.094; O 2.187 0.877 -0.365; O -0.680 0.875 -1.736; H 2.266 1.790 -0.047; H -0.435 0.153 -2.362; H -0.193 1.379 1.967; H 1.453 0.014 2.851; H 2.803 0.375 0.192; H 1.070 -1.570 -2.619; H -0.173 1.657 -2.010; H -0.093 2.476 0.852", "its_clusters_with_outer_waters": [{"hydrogen_bonds_given_to_the_outer_waters": 6, "hydrogen_bonds_taken_from_them": 6, "ωB97M-V_charge_on_them_e": 0.02, "B3LYP-D4_bonds_to_the_centre_Å": {"O of HO₂": [1.954, 1.974], "H₂O": [2.024, 2.048, 2.38]}, "ωB97M-V_chemical_potential_less_that_with_no_outer_waters_kJ_per_mol": -32.1}], "the_first_cluster's_B3LYP-D4_atoms_Å": "Cu 0.000 0.000 0.000; O 1.178 -1.585 -2.048; O 0.687 -1.717 -0.691; O -0.129 0.297 2.821; O 0.115 -0.714 1.815; O -1.211 1.467 0.691; O 2.064 1.183 0.075; O -0.340 0.584 -1.934; H 2.316 1.217 1.023; H 0.210 -0.098 -2.386; H -1.008 1.442 1.651; H 0.774 0.678 2.954; H 2.697 0.556 -0.350; H 2.112 -1.282 -1.894; H 0.121 1.454 -2.077; H -1.068 2.401 0.369; O 1.741 -4.069 -0.001; H 1.311 -3.202 -0.251; H 1.488 -4.701 -0.689; O 2.532 0.996 2.834; H 3.003 1.592 3.437; H 2.849 0.096 3.039; O 1.020 -4.384 2.613; H 1.142 -5.285 2.945; H 1.281 -4.408 1.658; O -1.748 -2.947 -0.569; H -1.760 -3.018 0.413; H -0.853 -2.561 -0.738; O -2.983 -0.701 -1.716; H -2.611 -1.498 -1.273; H -2.201 -0.147 -1.894; O -0.812 3.941 -0.252; H -0.127 3.700 -0.925; H -1.580 4.240 -0.762; O 1.085 2.855 -1.839; H 1.623 2.411 -1.141; H 1.710 3.210 -2.515; O 2.366 -1.850 2.708; H 1.544 -1.448 2.312; H 2.078 -2.754 2.945; O 4.025 -2.589 0.649; H 3.420 -3.278 0.300; H 3.510 -2.241 1.421; O -1.384 -2.918 2.225; H -0.897 -2.060 2.118; H -0.664 -3.554 2.422; O 3.589 -0.702 -1.197; H 4.378 -0.521 -1.729; H 3.848 -1.396 -0.525; O 2.753 3.881 -3.771; H 3.545 4.301 -3.398; H 3.100 3.200 -4.369"}], "run_times": ["a search by a learned potential (OrbMol-v2, with a cheap continuum), with single points by B3LYP-D4 in C-PCM water in PySCF, 4 runs (3 to 19 atoms): 18 to 400 s each on 8 vCPUs (AMD EPYC).", "relaxation of the likeliest forms by B3LYP-D4 in C-PCM water, in PySCF, 6 runs (16 to 19 atoms): 119 to 723 s each on 8 vCPUs (AMD EPYC, Intel Xeon).", "a search by a learned potential (OrbMol-v2, with a cheap continuum), with single points and forces by B3LYP-D4 in C-PCM water in PySCF, 4 runs (19 atoms): 383 to 1,107 s each on 8 vCPUs (AMD EPYC, Intel Xeon).", "relaxation of the likeliest forms by B3LYP-D4 in C-PCM water, in PySCF, 2 runs (3 atoms): 17 to 31 s each on 4 vCPUs (AMD EPYC).", "vibrations by B3LYP-D4 in C-PCM water, in PySCF, 2 runs (3 atoms): 5 to 7 s each on 4 vCPUs (AMD EPYC).", "def2-TZVPD single points in PySCF, in four functionals in SMD water, and in ωB97M-V also in C-PCM and a vacuum, 14 runs (3 to 19 atoms): 11 to 819 s each on 4 vCPUs (AMD EPYC, Intel Xeon).", "vibrations by B3LYP-D4 in C-PCM water, in PySCF, 6 runs (13 to 19 atoms): 149 to 403 s each on 16 vCPUs (AMD EPYC, Intel Xeon).", "a search of outer waters by a learned potential (OrbMol-v2, with a cheap continuum), 7 runs (39 to 55 atoms): 526 to 1,658 s each on 32 vCPUs (AMD EPYC, Intel Xeon).", "relaxation with outer waters by B3LYP-D4 in C-PCM water, in PySCF, 7 runs (39 to 55 atoms): 289 to 1,488 s each on 16 vCPUs (AMD EPYC, Intel Xeon).", "def2-TZVPD single points in PySCF, in three functionals in SMD water, 3 runs (52 to 55 atoms): 1,566 to 2,333 s each on 16 vCPUs (AMD EPYC, Intel Xeon).", "vibrations with outer waters by B3LYP-D4 in C-PCM water, in PySCF, 9 runs (39 to 52 atoms): 663 to 1,816 s each on 32 vCPUs (AMD EPYC, Intel Xeon).", "def2-TZVPD single points in PySCF, in three functionals in SMD water, 3 runs (39 atoms): 1,070 to 1,214 s each on 8 vCPUs (AMD EPYC).", "def2-TZVPD single points in PySCF, in three functionals in SMD water (55 atoms): 1,115 s on 32 vCPUs (AMD EPYC).", "ωB97M-V/def2-QZVPPD single point in SMD water, in PySCF, 3 runs (3 to 16 atoms): 8 to 375 s each on 4 vCPUs (AMD EPYC, Intel Xeon).", "ωB97M-V/def2-QZVPPD single point in SMD water, in PySCF (16 atoms): 333 s on 8 vCPUs (Intel Xeon)."]}